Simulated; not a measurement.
{"molecule": "InMe2(dmp)", "what": "The cross section and rate for the ionisation of (3-dimethylaminopropyl)dimethylindium (DADI) by electrons, with its polarisability, in the gas", "formula": "C7H18InN", "ligands": {"Me": "methyl", "dmp": "3-dimethylaminopropyl"}, "about": "Each species is calculated as one molecule in vacuum, in its lowest form found. Molecules are chosen to fill series, and some have never been made.", "series": ["The ions of MMe2(dmp), in the gas", "The ions of InMe2X, in the gas", "The ions of InMeₙ(dmp), in the gas"], "method": {"structure": "The lowest form found of the neutral, a singlet, from starts that the learned potential OrbMol-v2 proposed. It was relaxed in ωB97X-D3(BJ), in PySCF.", "cross_section": "The binary-encounter-Bethe (BEB) model of Kim and Rudd (Phys. Rev. A 50, 3954), a formula with no fitted constant, on the binding and kinetic energies of Hartree–Fock orbitals from PySCF 2.15.1. Those are in def2-TZVP. The level with the largest share (100%) of the orbital that ωB97X-D3(BJ)'s ion lacks is moved to ωB97M-V's vertical ionisation energy, as is any that lies above that, and the others keep Hartree–Fock's energies, which are often too deep. The rates depend strongly on those levels, so they're rougher than the peak. It's the total over all the ions that a collision gives, but leaves out excitation followed by autoionisation. Orbitals of like energies are listed together. Atoms beyond Ne have that basis uncontracted, and SBKJC core potentials, after Huo and Kim (Chem. Phys. Lett. 319, 576). Ionisation from those cores is left out.", "on_G₀W₀'s_levels": "The same sum, on ωB97X-D3(BJ)'s orbitals in that basis, with their binding energies from PySCF's G₀W₀ (density-fitted, by analytic continuation), and with no level moved. Each estimates a band of the photoelectron spectrum, without spin–orbit coupling, though beyond about 20 eV a real band often breaks up into satellites. Levels that DFT puts deeper than 40 eV only keep DFT's energies, and are marked so. A level's make-up is Löwdin's, in the free atoms' orbitals.", "dipole_and_polarisability": "ωB97M-V without its VV10 term, in PySCF, with all electrons in x2c-TZVPPall and diffuse functions. The polarisability is the electronic part alone, from the dipole in small static fields."}, "checks_against_measurements": ["On 13 measured peak cross sections of main-group molecules (etchants, CO2 and halides of Si, Ga, Ge and Sn), BEB on Hartree–Fock's levels is off by a mean of 1.54 Å² (20.6%), and it misses the limits that were set beforehand (20% in values, 50% in their differences, and 85% of those with the right sign). Its mean signed error is -9.8%, and its largest is 3.71 Å². Its differences between related molecules are 38% off, and 10 of the 11 that are clearly not zero have the right sign. On those 13, BEB on G₀W₀'s levels is off by 22.7%, and misses the limits too. On 7 more (alcohols, oxides of nitrogen and C2H2), which are too few to judge, the two are off by 12.5% and 20.6%, or 16.1% and 19.5% with a rough value for SiMe4.", "The rates, and the cross sections away from the peak, aren't checked.", "On 240 measured photoelectron bands up to 20 eV, of 50 small closed-shell molecules with no metal (matched in order), G₀W₀ is off by a mean of 0.24 eV (1.6%) and at most 1.0 eV, which passes the limit of 3% that was set beforehand. On 58 measured first bands of closed shells, many with heavy atoms, G₀W₀ is off by a mean of 0.15 eV (1.3%) and at most 0.5 eV, which passes the limit of 3% that was set beforehand. Radicals' aren't checked.", "On 16 measured polarisabilities (of hydrides, halides, three metallocenes and OsO4), ωB97M-V is off by a mean of 0.31 Å³ (3.6%), which passes the limit of 6% that was set beforehand, as do its trends. It had no case like this one, so this counts as unchecked."], "vertical_ionisation_energy_eV": {"ωB97M-V": 8.07, "PBE0-D3(BJ)": 7.8, "r²SCAN-D4": 7.66, "B2GP-PLYP-D3(BJ)": 7.95, "CCSD(T)": 8.08}, "Hartree–Fock_orbitals_[binding_eV,kinetic_eV,electrons]": [[8.8, 33.1, 2, "moved to the ionisation energy"], [9.2, 31.7, 2], [10.7, 41.1, 2], [12.7, 30.9, 4], [13.2, 31.2, 2], [13.9, 27.0, 8], [14.2, 31.3, 4], [14.7, 30.4, 2], [15.6, 27.7, 4], [16.2, 27.5, 2], [17.4, 32.7, 2], [18.4, 28.5, 4], [21.0, 35.7, 2], [23.0, 39.2, 2], [23.8, 41.7, 4], [25.1, 47.6, 2], [26.4, 111.4, 10], [26.6, 49.4, 2], [28.5, 38.3, 2], [34.4, 46.0, 2], [95.6, 89.6, 6], [142.8, 59.7, 2], [305.4, 436.0, 14], [424.5, 601.9, 2]], "BEB_cross_section_Å²": {"10 eV": 0.561, "12 eV": 1.44, "15 eV": 3.55, "20 eV": 8.88, "30 eV": 16.8, "50 eV": 23.8, "70 eV": 25.3, "100 eV": 24.8, "200 eV": 19.9, "500 eV": 11.8, "1000 eV": 7.2}, "its_peak": {"eV": 76, "Å²": 25.4}, "BEB_rate_coefficient_for_Maxwellian_electrons_m³_per_s": {"kT = 2 eV": {"value": 8.1e-16, "with_the_methods'_highest_and_lowest_ionisation_energies": [8.1e-16, 9.5e-16]}, "kT = 3 eV": {"value": 5.6e-15, "with_the_methods'_highest_and_lowest_ionisation_energies": [5.5e-15, 6.1e-15]}, "kT = 5 eV": {"value": 3.4e-14, "with_the_methods'_highest_and_lowest_ionisation_energies": [3.3e-14, 3.5e-14]}, "kT = 10 eV": {"value": 1.7e-13, "with_the_methods'_highest_and_lowest_ionisation_energies": [1.7e-13, 1.8e-13]}}, "on_G₀W₀'s_levels": {"G₀W₀_levels_[binding_eV,kinetic_eV,electrons,make-up]": [[8.2, 34.4, 2, "72% C 2p"], [8.6, 33.0, 2, "76% C 2p"], [9.7, 43.6, 2, "48% N 2p, 23% C 2p"], [11.8, 30.5, 2, "54% C 2p, 43% H 1s"], [11.8, 34.0, 2, "72% C 2p"], [12.3, 30.4, 2, "54% C 2p"], [13.0, 27.0, 8, "58% C 2p, 37% H 1s"], [13.2, 32.5, 4, "57% C 2p, 27% H 1s"], [13.8, 31.2, 2, "56% C 2p, 38% H 1s"], [14.6, 28.4, 4, "61% C 2p, 33% H 1s"], [15.1, 28.3, 2, "63% C 2p, 29% H 1s"], [16.0, 33.9, 2, "49% C 2p, 22% H 1s"], [16.9, 29.1, 4, "52% C 2p, 22% H 1s"], [18.8, 37.1, 2, "32% H 1s, 29% C 2p"], [20.4, 42.4, 2, "30% H 1s, 28% C 2s"], [20.7, 50.3, 2, "40% C 2s, 34% H 1s"], [20.9, 44.5, 2, "41% C 2s, 34% H 1s"], [22.0, 68.9, 2, "36% In 4d, 27% C 2s"], [22.5, 118.6, 4, "97% In 4d"], [22.8, 96.7, 6, "74% In 4d"], [23.6, 39.0, 2, "45% C 2s, 29% H 1s"], [24.7, 38.2, 2, "56% C 2s, 20% H 1s"], [29.3, 46.7, 2, "42% N 2s, 26% C 2s"], [83.5, 89.8, 6, "100% In 4p", "DFT's"], [126.6, 60.5, 2, "98% In 4s", "DFT's"], [279.5, 435.5, 14, "99% C 1s", "DFT's"], [393.3, 601.4, 2, "100% N 1s", "DFT's"]], "BEB_cross_section_Å²": {"10 eV": 0.665, "12 eV": 1.7, "15 eV": 4.72, "20 eV": 10.9, "30 eV": 20.0, "50 eV": 27.3, "70 eV": 28.7, "100 eV": 27.9, "200 eV": 22.1, "500 eV": 13.1, "1000 eV": 7.95}, "its_peak": {"eV": 72, "Å²": 28.7}, "BEB_rate_coefficient_for_Maxwellian_electrons_m³_per_s": {"kT = 2 eV": 1e-15, "kT = 3 eV": 6.9e-15, "kT = 5 eV": 4.1e-14, "kT = 10 eV": 2e-13}, "agreement": "Its first level, at 8.23 eV, is 2% above ωB97M-V's vertical ionisation energy without its spin–orbit shift. Its peak is 13% above that on Hartree–Fock's levels, and its rate at kT = 3 eV is 25% above theirs."}, "in_ωB97M-V": {"dipole_moment_D": 3.39, "mean_polarisability_Å³": 19.7}, "atoms_in_ωB97X-D3(BJ)_Å": "In 0.000 0.000 0.000; C 1.583 -1.033 -1.057; H 1.786 -2.006 -0.580; H 2.526 -0.463 -1.059; H 1.304 -1.238 -2.103; C -2.005 -0.817 -0.097; H -2.751 -0.125 0.326; H -2.064 -1.755 0.479; H -2.301 -1.051 -1.132; C 0.468 1.436 1.574; C 0.691 2.788 0.882; C -0.318 3.028 -0.244; N -0.243 1.989 -1.296; C -1.459 1.970 -2.113; C 0.938 2.163 -2.147; H 1.349 1.158 2.173; H -0.384 1.507 2.272; H 1.713 2.842 0.470; H 0.611 3.640 1.581; H -0.193 4.029 -0.701; H -1.335 2.982 0.178; H -1.390 1.163 -2.857; H -2.331 1.775 -1.476; H -1.604 2.931 -2.643; H 0.900 3.128 -2.688; H 0.989 1.343 -2.876; H 1.851 2.130 -1.540", "run_times": ["ωB97X-D3(BJ) relaxations of a neutral species, with its vibrations, and its single points in four functionals and with spin–orbit coupling, and its ions at that structure, its Hartree–Fock orbitals and its dipole in small fields, in PySCF (27 atoms): 962 s on 16 vCPUs (AMD EPYC).", "ωB97X-D3(BJ) single points of a neutral and its cation, with the neutral's Hartree–Fock orbitals and G0W0 levels, in PySCF (27 atoms): 364 s on 16 vCPUs (AMD EPYC)."]}